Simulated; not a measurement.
{"material": "P6₃/mmc Nb₄AlC₃(0001) on Pm-3m TmIn₃(111)", "family": "joints between two conductors", "design": {"substrate": "TmIn3", "film": "Nb4AlC3", "fit": 1}, "method": "One abrupt interface between two stoichiometric slabs in vacuum, at 0 K, with the film strained to the substrate. Indices are on the axes of each space group's standard setting. Each crystal was relaxed beforehand in r²SCAN+rVV10 in VASP. The learned potential PET-MAD ranked its faces and endings, and with D3 chose the arrangement, and but for magnetic metals and some other magnets set the film's thinning and inner displacements and each slab's far face, which DFT holds as they are. r²SCAN+rVV10 in our DFT code (PAW, 480 eV, dipole correction) relaxed up to 6 Å on each side of the interface, and the same atoms of each slab alone, for up to three pairs of endings. The values are those of the pair with the highest work of separation less the cost of its two cuts, which is the potential's less what the bare slabs gain in DFT.", "check_against_measurements": {"summary": "The works were compared with published values for 30 pairs. The 6 pairs of solid elements, whose values rest on estimated surface energies, were 0.27 J/m² off (root mean square), but the 24 of a metal on a carbide, nitride or boride, mostly measured as liquid drops and then raised by 28% (the median by which the solid metals' calculated surface energies exceed their liquids' measured surface tensions), were 1.3 J/m² too high on average, and their differences hardly beat predicting none (1.15 against 1.26 J/m²). The work functions of 41 faces, nearly all of elements, were 0.31 eV off, and 0.11 eV too low on average. Works between other compounds, and the distance, are unchecked. About a fifth of the library was added after this comparison: most of its magnets, ordered alloys and semimetals, every crystal of over 24 atoms, and those with Pr, Nd or a noble gas.", "properties": {"work of separation": {"bar": "missed, with an error in a change of 1.18 J/m², against a bar of 0.45 and 1.44 for predicting no change", "least_change_taken_as_resolved": "1.45 J/m²"}, "contact potential": {"bar": "missed, with an error in a change of 0.41 eV, against a bar of 0.30 and 0.82 for predicting no change", "least_change_taken_as_resolved": "0.45 eV"}}}, "known_limit": "Where our DFT code holds a lanthanide's 4f shell in the core, it uses pslibrary's PAW files with an added f projector. That projector was set by agreement with VASP, so a repeat in VASP isn't wholly independent.", "warnings": ["The 4f electrons of Tm are held in the core, as for a trivalent atom, by pslibrary's PAW files with an added f projector that was set by agreement with VASP.", "Nothing tests how far the two crystals would react in time, or whether this interface could be grown. Other faces, endings or oxygen contents can give very different values."], "substrate": {"formula": "TmIn3", "space_group": "Pm-3m", "lattice_lengths_A": [4.554, 4.554, 4.554], "face": "(111)", "cells_in_the_ending": 1, "outer_planes_before_relaxing": "TmIn₃, TmIn₃ at 2.6 Å", "on_the_relaxed_bare_face": "each element's outermost atom lies at a depth of 0.0 Å for In and 0.3 Å for Tm", "bare_work_function_eV": 4.13}, "film": {"formula": "Nb4AlC3", "space_group": "P6_3/mmc", "lattice_lengths_A": [3.135, 3.135, 24.262], "face": "(0001)", "cells_in_the_ending": 1, "outer_planes_before_relaxing": "Nb, C at 1.2 Å, Nb at 2.5 Å", "on_the_relaxed_bare_face": "each element's outermost atom lies at a depth of 0.0 Å for Nb, 1.1 Å for C and 9.6 Å for Al", "note": "The lattice lengths are the unstrained crystal's, and the bare levels the strained film's.", "bare_work_function_eV": 4.59}, "fit": "4 cells of Nb₄AlC₃(0001) on 1 of TmIn₃(111), with [1-210] along [10-1], in 35.9 Å² and 52 atoms; the film is strained by +2.7% and +2.7% in the plane and −2.1% along its normal", "values": {"work_of_separation_J_per_m2": 3.53, "shortest_distance_across_A": 3.03, "contact_potential_eV": 0.46}, "standard_errors": {}, "definitions": {"work_of_separation_J_per_m2": "The energy to part the interface into two relaxed slabs, with the film still strained.", "shortest_distance_across_A": "The shortest distance between an atom of the substrate and one of the film.", "contact_potential_eV": "The film's work function less the substrate's, on the bare faces that join."}, "search": ["the learned potential PET-MAD, with D3's dispersion, relaxed 32 placings of 2 pairs of endings, and has a work of separation of 3.77 J/m² for this one", "TmIn₃ ends, before relaxing and in one cell of its face, in TmIn₃, TmIn₃ at 2.6 Å", "Nb₄AlC₃ ends, before relaxing and in one cell of its face, in Nb, C at 1.2 Å, Nb at 2.5 Å", "the potential has no spin, and was given Y in place of Tm"], "other_endings": ["in the same DFT with Nb₄AlC₃ ending in Al, Nb at 2.3 Å, which ranks 1.22 J/m² behind: contact potential +0.05 eV and work of separation 2.34 J/m², with a bare work function of 4.18 eV for Nb₄AlC₃ and Al–In nearest across (its joined cell's furthest atom, of In, moved 0.12 Å)"], "bonding": "shortest distance across 3.03 Å (Nb–In, the film's atom first); contacts within 1.17 times their covalent radii and 0.7 Å of both atoms' shortest: Nb–In 25.1 per nm² at 3.03–3.04 Å, Nb–Tm 8.4 per nm² at 3.27 Å", "structure": {"cell_A": [[6.441, 0.0, 0.0], [-3.22, 5.578, 0.0], [0.0, 0.0, 36.0]], "symbols": "Tm In In In Tm In In In Tm In In In Tm In In In Tm In In In Al Nb C Nb C Nb C Nb Al Nb C Nb C Nb C Nb Al Nb C Nb C Nb C Nb Al Nb C Nb C Nb C Nb", "substrate_atoms": 20, "positions_from_the_learned_potential_A": [[-0.0, 3.72, 6.77], [4.82, 0.94, 6.56], [3.22, 3.69, 6.56], [1.62, 0.94, 6.56], [3.22, 5.58, 9.4], [1.63, 2.78, 9.32], [3.22, 0.03, 9.31], [4.81, 2.78, 9.32], [3.22, 1.86, 12.0], [-1.61, 4.65, 12.0], [0.0, 1.86, 12.0], [1.61, 4.65, 12.0], [-0.0, 3.72, 14.66], [4.79, 0.95, 14.66], [3.22, 3.68, 14.66], [1.64, 0.95, 14.65], [0.0, 0.01, 17.12], [1.57, 2.83, 17.43], [0.0, 5.55, 17.43], [-1.58, 2.82, 17.43], [3.23, 3.74, 29.44], [1.61, 4.67, 27.27], [-0.0, 0.02, 26.14], [3.22, 3.74, 24.85], [1.61, 4.67, 23.54], [-0.0, 0.02, 22.25], [3.22, 3.73, 20.94], [1.61, 4.67, 19.85], [1.62, 0.96, 29.44], [-0.0, 1.88, 27.27], [1.61, 2.81, 26.14], [1.61, 0.95, 24.85], [0.0, 1.88, 23.54], [1.63, 2.8, 22.24], [1.61, 0.95, 20.94], [-0.0, 1.87, 19.85], [0.01, 3.74, 29.44], [-1.61, 4.67, 27.27], [3.22, 0.02, 26.14], [-0.0, 3.74, 24.85], [-1.61, 4.67, 23.54], [3.22, 0.03, 22.24], [-0.0, 3.74, 20.96], [-1.62, 4.67, 19.85], [4.84, 0.96, 29.44], [3.22, 1.88, 27.27], [-1.61, 2.81, 26.14], [4.83, 0.95, 24.85], [3.22, 1.88, 23.55], [4.82, 2.8, 22.24], [4.82, 0.95, 20.94], [3.22, 1.88, 19.8]], "relaxed_positions_A": [[-0.0, 3.72, 6.77], [4.82, 0.94, 6.56], [3.22, 3.69, 6.56], [1.62, 0.94, 6.56], [3.22, 5.58, 9.4], [1.63, 2.78, 9.32], [3.22, 0.03, 9.31], [4.81, 2.78, 9.32], [3.22, 1.86, 12.0], [-1.61, 4.65, 12.0], [0.0, 1.86, 12.0], [1.61, 4.65, 12.0], [0.01, 3.71, 14.65], [4.81, 0.94, 14.64], [3.23, 3.69, 14.64], [1.64, 0.94, 14.64], [0.01, 0.0, 17.11], [1.6, 2.81, 17.39], [0.01, 5.54, 17.39], [-1.56, 2.81, 17.39], [3.23, 3.73, 29.43], [1.61, 4.66, 27.26], [0.01, 0.01, 26.12], [3.23, 3.73, 24.84], [1.62, 4.66, 23.53], [0.01, 0.01, 22.2], [3.23, 3.71, 20.92], [1.62, 4.66, 19.8], [1.62, 0.94, 29.43], [0.0, 1.87, 27.26], [1.62, 2.8, 26.12], [1.62, 0.94, 24.84], [0.01, 1.87, 23.53], [1.62, 2.79, 22.2], [1.63, 0.94, 20.92], [0.01, 1.86, 19.8], [0.01, 3.73, 29.43], [-1.61, 4.66, 27.26], [3.23, 0.01, 26.12], [0.0, 3.73, 24.84], [-1.6, 4.65, 23.53], [3.23, 0.0, 22.21], [0.01, 3.72, 20.93], [-1.61, 4.66, 19.81], [4.84, 0.94, 29.43], [3.22, 1.87, 27.26], [-1.6, 2.8, 26.12], [4.84, 0.94, 24.84], [3.23, 1.87, 23.53], [4.84, 2.8, 22.21], [4.83, 0.94, 20.92], [3.23, 1.87, 19.76]], "largest_force_eV_per_A": 0.039}, "run_times": ["structure search with the learned potential PET-MAD and D3 (52 atoms): 92 s on 16 vCPUs (Intel Xeon).", "r²SCAN+rVV10 relaxation of a slab in our DFT code, 5 runs (20 to 52 atoms): 29 to 166 s each on 16 vCPUs (AMD EPYC, Intel Xeon).", "r²SCAN+rVV10 single point of a slab in our DFT code, 5 runs (20 to 52 atoms): 19 to 106 s each on 16 vCPUs (AMD EPYC, Intel Xeon)."]}